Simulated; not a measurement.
{"formula": "Ba2MnTe2F2", "space_group": "P-4m2", "property": "orbital make-up of the electronic states", "method": {"name": "r²SCAN+rVV10, with Löwdin's projections of the states", "program": "our DFT code", "known_error": "In our tests on 61 crystals, our DFT code and VASP agreed within 0.05 eV on a centre and 1 point on a share nine times in ten, but another choice of orbitals often changes a share by 10 to 60% of itself, and typically moves a centre by 0.1 eV, or by 0.3 for an early metal's d and 0.7 for a metal's p."}, "notes": ["Our DFT code projects the states on free atoms' orbitals, made orthogonal by Löwdin's method, and our own script averages over energy, so counts and shares are approximate.", "A shell's centre is the mean energy of the middle 80% of its filled states, over all its element's atoms, and its marks are the means around their 10% and 90% points. Its count includes its share of the bonds, so a formally empty shell has one too.", "What a shell has below the lowest energy that is counted, as in the 2s bands of N, O and F, is left out, so its count can be short.", "Energies are from the valence-band top, and states are counted down to −12 eV, or −17 for Ba 5p and Te 5s. A shell may have gaps between its marks, so its centre is a mean and needn't be a level. Weight in a distant band can pull a mark far out, and the centre too.", "The shares of the highest filled and the lowest empty state are means over any states that are degenerate with them. Those within 0.3 eV can differ, since a flatter band nearby can outweigh that state.", "The rest of the states lies in shells that aren't named, such as most elements' outer s, or in no orbital, as between the atoms. Most metals' empty p shells aren't projected on, so their neighbours' counts and shares take in part of that weight.", "The empty d shell of Ba is projected on for the shares, and not for the counts.", "The d shell of Ba is wide enough to take in part of the neighbours' states, so its weight in the filled states can be too high.", "These states are calculated without spin–orbit coupling, which would split Ba 5p and Te 5p.", "The remaining notes are on the crystal's structure and ground state.", "Without a U, the gap in r²SCAN+rVV10 of a compound with moments on an open d shell can be several times too narrow.", "r²SCAN+rVV10 can choose the wrong magnetic order, or give one to a crystal that really has none."], "structure": {"cell": {"a": 4.446, "c": 9.55}, "sites": [["Ba", "2g", 0, 0.5, 0.3496], ["Mn", "1a", 0, 0, 0], ["Te", "2g", 0, 0.5, 0.8341], ["F", "1c", 0.5, 0.5, 0.5], ["F", "1d", 0, 0, 0.5]], "relaxed_in": "r²SCAN+rVV10", "starting_structure": "a calculated one from the Open Quantum Materials Database"}, "values": {"filled_shells": {"Ba 5p": {"electrons_per_atom": 6.0, "centre_eV": -12.52, "lower_mark_eV": -12.8, "upper_mark_eV": -11.5}, "Mn 3d": {"electrons_per_atom": 5.4, "centre_eV": -2.72, "lower_mark_eV": -3.3, "upper_mark_eV": -0.8}, "Te 5s": {"electrons_per_atom": 1.8, "centre_eV": -10.01, "lower_mark_eV": -10.6, "upper_mark_eV": -9.5}, "Te 5p": {"electrons_per_atom": 5.2, "centre_eV": -1.52, "lower_mark_eV": -3.3, "upper_mark_eV": -0.3}, "F 2p": {"electrons_per_atom": 5.7, "centre_eV": -5.03, "lower_mark_eV": -5.3, "upper_mark_eV": -4.7}}, "shares_within_0.3_eV_of_the_valence_band_top_percent": {"Te 5p": 75, "Mn 3d": 12, "Ba 5d": 9, "F 2p": 1, "the rest": 2}, "shares_within_0.3_eV_of_the_conduction_band_bottom_percent": {"Mn 3d": 59, "Ba 5d": 17, "Te 5p": 2, "Te 5s": 1, "F 2p": 1, "the rest": 19}, "shares_of_the_highest_filled_state_percent": {"Te 5p": 81, "Ba 5d": 12, "Mn 3d": 6, "F 2p": 1, "the rest": 1}, "shares_of_the_lowest_empty_state_percent": {"Mn 3d": 56, "Ba 5d": 16, "Te 5s": 3, "Te 5p": 1, "the rest": 24}}, "ground_state": {"method": "r²SCAN+rVV10", "program": "our DFT code", "energy_above_hull_meV_per_atom": 0, "magnetic_order": "antiferromagnetic"}, "notes_on_the_results": {"notes": ["The highest energy at which Ba 5p holds most of the states is −12.28 eV, and the next band begins 1.80 eV above that."]}, "run_times": {"this_property": ["Our DFT code, r²SCAN+rVV10 single point with density of states, 2 runs (14 atoms, 5×5×5 k-mesh, 10×10×10 k-mesh for the density of states, spin-polarised): 69 to 85 s each on 16 vCPUs (AMD EPYC).", "Of these, the runs added for the analysis of the shells (methods run: r²SCAN+rVV10) used 18 vCPU-minutes.", "Of these, the runs added for the analysis of the band edges (methods run: r²SCAN+rVV10) used 23 vCPU-minutes.", "A calculation may also rest on runs that weren't added for it."]}}